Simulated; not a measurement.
{"formula": "TiB2", "space_group": "P6/mmm", "property": "the elastic constants, and the bulk, shear and Young's moduli, in a hybrid", "method": {"name": "small strains in a hybrid, starting from the crystal as relaxed in r²SCANh", "program": "dft", "run_in": "r²SCANh", "as_run": ["The DFT code strained the relaxed crystal in r²SCANh. Its stresses are corrected for a coarse k-mesh by runs of r²SCAN. r²SCAN has next to no gap there, so that correction is rough. With unscreened exchange a metal's shear constants may be further off."], "in_general": "The crystal is strained slightly along each independent direction, in the hybrid that relaxed it and its own magnetic order. Each cell's atoms are relaxed on a coarse k-mesh, and r²SCAN's change of stress on a fine one corrects for that, except in a magnetic or correlated insulator, or where a strain nearly closes r²SCAN's gap. The moduli are Hill's means at 0 K. The DFT code relaxes the crystal and each strained cell's atoms, and gives the stresses. Our own scripts combine them and fit the constants."}, "caution": "Some of these results are doubtful; see the notes after them.", "values": {"bulk_modulus_in_GPa": 269, "shear_modulus_in_GPa": 274, "Young's_modulus_in_GPa": 614}, "structure": {"cell": {"a": 3.018, "c": 3.214}, "sites": [["Ti", "1a", 0, 0, 0], ["B", "2d", "1/3", "2/3", 0.5]], "relaxed_in": "r²SCANh", "starting_structure": "a measured one from the Crystallography Open Database"}, "notes_on_the_results": {"notes": ["The DFT code strained the relaxed crystal in r²SCANh. Its stresses are corrected for a coarse k-mesh by runs of r²SCAN. r²SCAN has next to no gap there, so that correction is rough. With unscreened exchange a metal's shear constants may be further off.", "Elastic constants in GPa (atoms relaxed under strains of about 2%, x along a and y in the plane of a and b): C₁₁ = 695, C₁₂ = 70.6, C₁₃ = 108, C₃₃ = 480, C₄₄ = 274.", "A polycrystal, by Hill's mean: bulk modulus 269 GPa, shear modulus 274 GPa, Young's modulus 614 GPa, Poisson's ratio 0.12.", "With 1,331 k-points on the coarse mesh in place of 1,000, the bulk and shear moduli are 269 and 274 GPa, and single strains' stiffnesses move by up to 1%.", "Held at the hybrid's lattice and not its own, and with its atoms relaxed, r²SCAN gives a bulk modulus of 268 GPa and a shear modulus of 271 GPa."], "on_the_method": {"caveats": ["With 1,331 k-points on the coarse mesh in place of 1,000, the bulk and shear moduli are 269 and 274 GPa, and single strains' stiffnesses move by up to 1%."]}}, "run_times": {"this_calculation": ["r²SCAN relaxation in a fixed cell for the elastic constants, 5 runs (3 atoms, 13,248 k-points): from 3 s (1 step) to 65 s (3 steps) on 16 vCPUs, summing to 96 s.", "r²SCANh relaxation in a fixed cell for the elastic constants, 4 runs (3 atoms, 10×10×10 k-mesh): from 20 s (1 step) to 4.0 min (3 steps) on 16 vCPUs, summing to 8.5 min.", "r²SCAN single point for the elastic constants, 10 runs (3 atoms): from 1 s to 7 s (both of those: 11×11×11 k-mesh) on 4 vCPUs, summing to 40 s.", "r²SCAN single point for the elastic constants, 2 runs (3 atoms, 13,248 k-points): 4 s each on 16 vCPUs (AMD EPYC).", "r²SCANh single point for the elastic constants, 4 runs (3 atoms, 11×11×11 k-mesh): 15 to 60 s each on 16 vCPUs, summing to 2.4 min.", "Together these used 3.4 vCPU-hours."]}}